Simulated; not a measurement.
{"reaction": "SiCl3(NEtMe) → SiHCl3 + MeN=CHMe", "what": "β-Hydride elimination from NEtMe in trichloro(ethylmethylamino)silane, in the gas", "ligands": {"NEtMe": "ethylmethylamido"}, "about": "Each species is calculated as one uncharged molecule in vacuum, in its lowest form found, whatever its form in a real solid, liquid or vapour. Molecules are chosen to fill series, and some have never been made.", "series": ["β-Hydride elimination from NEtMe in MCl3(NEtMe), in the gas", "β-Hydride elimination from X in SiCl3X, in the gas", "β-Hydride elimination from NEtMe in Si(NEtMe)Z3, in the gas"], "method": {"program": "The DFT code, in Gaussian basis sets, with all electrons and scalar relativity (X2C).", "structures": "Shapes, conformers and spins were searched with the learned potential OrbMol-v2. The lowest few of each spin were then relaxed in PBE0-D3(BJ), which also gave the harmonic vibrations. That used x2c-TZVPPall on C and H, and the energies' basis on other atoms.", "energies": "Single points on those structures, each with a search for lower electronic states, in x2c-TZVPPall (quadruple zeta from K on) with added diffuse functions, and with no counterpoise correction. Open shells are unrestricted, and so is a singlet where that lowers it. Each species has the spin that is lowest in ωB97M-V, which is the main method. ωB97M(2) is a double hybrid.", "CCSD(T)": "On restricted Hartree–Fock orbitals, in x2c-TZVPPall, plus MP2's change on going to x2c-QZVPPall with added diffuse functions. Hf to Hg instead have cc-pwCVTZ-PP and cc-pwCVQZ-PP, with core potentials. The valence is correlated, with any shells just under it, and the rest is frozen. It isn't extrapolated to a complete basis.", "thermal_terms": "An ideal gas at 1 bar, of rigid rotors with PBE0-D3(BJ)'s unscaled harmonic vibrations. The entropy of modes under about 100 cm⁻¹ is damped by Grimme's formula. Only one conformer counts, so entropies and free energies of floppy molecules are rough. All the methods share these terms, and the spin–orbit shift.", "charges_and_bond_orders": "Intrinsic charges and spin populations come from the DFT code's own form of intrinsic atomic orbitals, and bond orders are Wiberg–Mayer indices in similar orbitals.", "spin_orbit_coupling": "Only degenerate radicals' first-order lowering is counted, from their PBE0 orbitals, or for a free atom from the DFT code's built-in PBE atom."}, "check_against_measurements": "This kind of step is unchecked, as the check had no such case. On 16 measured enthalpies of reductive elimination (of H2, CH4, SiH4 or a halogen, mostly from groups 13 and 14), ωB97M-V is off by a mean of 11 kJ/mol (3.7%), and passes the marks that were set beforehand.", "check_of_the_search": "Of 139 random reactions that were searched again, with 2.5 times the effort and other random starts, 0 of 263 species and 2 of 32 saddles came out over 4 kJ/mol lower. The largest fall in a barrier was 41 kJ/mol (13%). The reaction enthalpies moved by a mean of 0.1 kJ/mol (0.04%). That leaves out 1 whose repeat hadn't ended.", "products_less_reactants": {"enthalpy_at_298_K_kJ_per_mol": {"ωB97M-V": 150.1, "PBE0-D3(BJ)": 154.8, "r²SCAN-D4": 145.9, "ωB97M(2)": 149.9, "CCSD(T)": 147.0}, "agreement": "The 5 values agree on its sign. They span 9 kJ/mol, or 6% of ωB97M-V's.", "its_parts_kJ_per_mol": {"ωB97M-V electronic energy": 167.6, "spin–orbit shift": 0.0, "PBE0-D3(BJ) zero-point energy": -18.0, "heating to 298 K": 0.5}, "PBE0-D3(BJ)_entropy_at_298_K_J_per_mol_K": 164, "ωB97M-V_Gibbs_energy_at_1_bar_kJ_per_mol": {"298 K": 101, "500 K": 65, "700 K": 30}, "D3(BJ)_dispersion's_part_of_PBE0's_value_kJ_per_mol": 19.8}, "barrier": {"path": "One step, in the reactant's spin, in which a hydrogen moves from the ligand's β carbon to the centre, through a four-membered ring. No other mechanism was searched, and one may be faster.", "search": "It's the lowest found in 16 tries with the learned potential OrbMol-v2, refined in PBE0-D3(BJ). Only the potential's own saddle, which lies close by, was followed downhill to both sides.", "check_against_measurements": "This reaction counts as unchecked, as the check had too few cases like it. A check on 9 measured activation energies (of β-hydride elimination from alkyls of B, Al and Ga, and of the decay of SiH4, Si2H6 and GeH4) missed its marks, as only 5 gave a saddle in PBE0. With ωB97M-V added for such saddles, 9 of the same cases give one, and ωB97M-V is off by a mean of 10 kJ/mol (6.3%), and most on Si2H6, whose saddle lies under its products. Its changes between like molecules are 83% off, and too few are clear for a verdict.", "from_the_separate_reactants_to_the_saddle_without_tunnelling": {"enthalpy_at_298_K_kJ_per_mol": {"ωB97M-V": 284.4, "PBE0-D3(BJ)": 273.5, "r²SCAN-D4": 264.1, "ωB97M(2)": 290.0, "CCSD(T)": 291.4}, "agreement": "The 5 values agree on its sign. They span 27 kJ/mol, or 10% of ωB97M-V's.", "its_parts_kJ_per_mol": {"ωB97M-V electronic energy": 299.6, "spin–orbit shift": 0.0, "PBE0-D3(BJ) zero-point energy": -14.5, "heating to 298 K": -0.7}, "PBE0-D3(BJ)_entropy_at_298_K_J_per_mol_K": -7, "ωB97M-V_Gibbs_energy_at_1_bar_kJ_per_mol": {"298 K": 286, "500 K": 288, "700 K": 289}, "D3(BJ)_dispersion's_part_of_PBE0's_value_kJ_per_mol": -0.8}, "saddle_in_PBE0-D3(BJ)": {"imaginary_wavenumber_cm⁻¹": 651, "breaking": [{"bond": "C–H", "length_Å": 1.844, "order": 0.21}, {"bond": "Si–N", "length_Å": 1.813, "order": 0.6}], "forming": [{"bond": "Si–H", "length_Å": 1.613, "order": 0.53}], "moving_hydrogen's_intrinsic_charge_e": -0.19, "centre's_intrinsic_charge_e": 1.1, "atoms_Å": "Si 0.000 0.000 0.000; Cl 1.404 -1.521 -0.251; Cl 0.172 0.073 2.113; Cl 0.181 2.061 -0.273; C -2.507 -1.561 -2.213; C -1.915 -0.539 -1.328; N -1.661 -0.727 -0.040; C -2.024 -1.939 0.663; H -2.170 -2.566 -1.966; H -2.284 -1.332 -3.254; H -3.596 -1.525 -2.097; H -0.146 -0.096 -1.604; H -1.955 0.488 -1.675; H -3.073 -2.182 0.491; H -1.872 -1.762 1.725; H -1.401 -2.790 0.370"}}, "rates": {"method": "Transition-state theory for this one path, with no tunnelling or recrossing. It's capped where the step or its reverse would outrun the collisions of hard spheres 5 Å across. It's the forward rate alone, in the high-pressure limit, so a small molecule at a reactor's pressure can be far slower, and a surface far faster. The rates aren't checked against measurements, and an error of 10 kJ/mol changes one 8-fold at 300 °C. The methods share their entropies, whose error can be tenfold too, and isn't in the spread.", "200 °C": {"log10_of_the_rate_per_s": {"ωB97M-V": -18.8, "PBE0-D3(BJ)": -17.6, "r²SCAN-D4": -16.5, "ωB97M(2)": -19.4, "CCSD(T)": -19.5}, "spread_across_methods_in_powers_of_ten": 3.0, "in_ωB97M-V": {"set_by": "the saddle", "ΔH_kJ_per_mol": 284, "log10_of_the_prefactor_of_exp(−ΔH/RT)_per_s": 12.6}}, "300 °C": {"log10_of_the_rate_per_s": {"ωB97M-V": -13.2, "PBE0-D3(BJ)": -12.2, "r²SCAN-D4": -11.4, "ωB97M(2)": -13.7, "CCSD(T)": -13.8}, "spread_across_methods_in_powers_of_ten": 2.5, "in_ωB97M-V": {"set_by": "the saddle", "ΔH_kJ_per_mol": 284, "log10_of_the_prefactor_of_exp(−ΔH/RT)_per_s": 12.7}}, "400 °C": {"log10_of_the_rate_per_s": {"ωB97M-V": -9.3, "PBE0-D3(BJ)": -8.4, "r²SCAN-D4": -7.7, "ωB97M(2)": -9.7, "CCSD(T)": -9.8}, "spread_across_methods_in_powers_of_ten": 2.1, "in_ωB97M-V": {"set_by": "the saddle", "ΔH_kJ_per_mol": 284, "log10_of_the_prefactor_of_exp(−ΔH/RT)_per_s": 12.7}}}, "species": [{"species": "SiCl3(NEtMe)", "name": "trichloro(ethylmethylamino)silane", "formula": "C3H8Cl3NSi", "spin": "singlet", "starts_relaxed": {"by the learned potential": 24, "by DFT, until clearly higher": 2}, "in_PBE0-D3(BJ)": {"bonds_to_the_centre": [{"ligand": "Cl", "count": 2, "distances_Å": {"Si–Cl": 2.049}, "bond_order": 0.85, "relaxed_force_constant_N_per_m": 269, "ligand's_intrinsic_charge_e": -0.33}, {"ligand": "Cl", "count": 1, "distances_Å": {"Si–Cl": 2.034}, "bond_order": 0.89, "relaxed_force_constant_N_per_m": 291, "ligand's_intrinsic_charge_e": -0.3}, {"ligand": "NEtMe", "count": 1, "distances_Å": {"Si–N": 1.684}, "bond_order": 0.89, "relaxed_force_constant_N_per_m": 468, "ligand's_intrinsic_charge_e": -0.29}], "angles_degrees": {"Cl–Si–Cl": [106, 107, 109], "Cl–Si–N": [110, 114]}, "centre's_charge_e": {"intrinsic": 1.23, "Bader": 3.01}, "dipole_moment_D": 2.71, "highest_filled_level_eV": -7.15, "orbital_gap_eV": 6.84, "zero_point_energy_kJ_per_mol": 307.8, "entropy_at_298_K_J_per_mol_K": 444, "strongest_harmonic_infrared_bands_[cm⁻¹,km/mol]": [[582, 183], [618, 173], [1049, 128], [1216, 85], [3132, 64]], "atoms_Å": "Si 0.000 0.000 0.000; Cl 1.257 -1.578 -0.360; Cl 0.189 0.416 1.987; Cl 0.678 1.580 -1.086; C -2.085 -1.038 -2.727; C -2.223 0.031 -1.657; N -1.610 -0.313 -0.383; C -2.340 -1.295 0.397; H -1.034 -1.216 -2.963; H -2.592 -0.725 -3.642; H -2.525 -1.985 -2.412; H -1.786 0.965 -2.012; H -3.282 0.237 -1.464; H -3.362 -0.945 0.569; H -1.870 -1.437 1.370; H -2.386 -2.271 -0.098"}}, {"species": "SiHCl3", "name": "trichlorosilane (TCS)", "formula": "HCl3Si", "spin": "singlet", "starts_relaxed": {"by the learned potential": 16, "by DFT, until clearly higher": 3}, "in_PBE0-D3(BJ)": {"bonds_to_the_centre": [{"ligand": "H", "count": 1, "distances_Å": {"Si–H": 1.468}, "bond_order": 0.87, "relaxed_force_constant_N_per_m": 304, "ligand's_intrinsic_charge_e": -0.12}, {"ligand": "Cl", "count": 3, "distances_Å": {"Si–Cl": 2.03}, "bond_order": 0.91, "relaxed_force_constant_N_per_m": 300, "ligand's_intrinsic_charge_e": -0.3}], "angles_degrees": {"Cl–Si–Cl": [109, 110], "Cl–Si–H": [109]}, "centre's_charge_e": {"intrinsic": 1.02, "Bader": 2.89}, "dipole_moment_D": 0.8, "highest_filled_level_eV": -9.41, "orbital_gap_eV": 8.99, "zero_point_energy_kJ_per_mol": 37.0, "entropy_at_298_K_J_per_mol_K": 315, "strongest_harmonic_infrared_bands_[cm⁻¹,km/mol]": [[248, 6], [493, 23], [600, 275], [796, 242], [2303, 48]], "atoms_Å": "Si 0.000 0.000 0.000; H 1.067 -0.808 -0.602; Cl 0.618 1.927 0.159; Cl -0.438 -0.725 1.845; Cl -1.654 -0.085 -1.173"}}, {"species": "MeN=CHMe", "name": "N-methylethanimine", "formula": "C3H7N", "smiles": "CC=NC", "spin": "singlet"}], "run_times": ["search over shapes, conformers and spins, with the learned potential OrbMol-v2, 3 runs (5 to 16 atoms): 27 to 76 s each on 4 vCPUs (AMD EPYC).", "PBE0-D3(BJ) relaxations and vibrations, in the DFT code (16 atoms): 299 s on 8 vCPUs (AMD EPYC).", "single points in four functionals, with PBE0's charges and bond orders, in the DFT code, 2 runs (16 atoms): 114 to 129 s each on 8 vCPUs (AMD EPYC).", "PBE0-D3(BJ) relaxations and vibrations, in the DFT code, 2 runs (5 to 11 atoms): 15 to 60 s each on 4 vCPUs (AMD EPYC).", "single points in four functionals, with PBE0's charges and bond orders, in the DFT code, 2 runs (5 to 11 atoms): 18 to 34 s each on 4 vCPUs (AMD EPYC).", "CCSD(T) in a triple-zeta basis, and MP2 in a quadruple-zeta one, in the DFT code, 2 runs (16 atoms): 291 to 317 s each on 16 vCPUs (AMD EPYC).", "CCSD(T) in a triple-zeta basis, and MP2 in a quadruple-zeta one, in the DFT code, 2 runs (5 to 11 atoms): 10 to 12 s each on 8 vCPUs (AMD EPYC).", "search for the saddle point, with the learned potential OrbMol-v2 (16 atoms): 195 s on 4 vCPUs (AMD EPYC).", "PBE0-D3(BJ) saddle search and vibrations, in the DFT code (16 atoms): 109 s on 8 vCPUs (AMD EPYC)."]}